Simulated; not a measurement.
{"formula": "Cs2CuHgBr5", "space_group": "Cmc2_1", "property": "relaxed structure and formation energy", "method": {"name": "r²SCAN+rVV10", "program": "dft"}, "notes": ["The values with spin–orbit coupling rest on a further run, with no atom moved. All the others leave it out.", "The hull is built from a list of measured and predicted phases of these elements, in the same method. Most of those were relaxed by a learned potential and then loosely by DFT, which in a few left the potential's cell as it was.", "In our tests the cohesive energies of 22 transition metals missed by 0.4 eV per atom on average, and a compound carries its elements' errors in proportion.", "A label such as Cs1 counts that element's sites, in the structure's order.", "The formation energy is relative to bcc Cs, fcc Cu, solid Hg and solid Br₂.", "Our list of phases has no other structure of this formula, so none was compared.", "r²SCAN binds monovalent Cu in halides too weakly against divalent Cu and the metal, by 0.3 to 0.5 eV for each Cu atom in our tests against measurement. So it makes the real CuCl, CuBr and CuI unstable, and halides with less Cu too stable.", "r²SCAN+rVV10 puts Cu's and Ag's filled d levels too high, so such a compound's gap is typically 1 to 2 eV too narrow, and can close."], "caution": "Some of these results are doubtful; see the notes after them.", "values": {"formation_energy_eV_per_atom": -1.161, "energy_above_hull_meV_per_atom": 41, "cohesive_energy_eV_per_atom": 2.7, "band_gap_eV": 0.88, "gap_is_direct": true, "least_direct_gap_eV": 0.88, "density_g_per_cm3": 4.85, "volume_Å3_per_atom": 35.34, "magnetic_order": "none", "formation_energy_with_spin_orbit_eV_per_atom": -1.156, "band_gap_with_spin_orbit_eV": 0.87, "least_direct_gap_with_spin_orbit_eV": 0.87, "dimensions_of_bonding": 3, "is_polar": true, "nearest_neighbours_Å": {"Cu–Br": 2.36, "Hg–Br": 2.64, "Cs–Br": 3.51}, "neighbours": {"Cs1": "7 Br at 3.53 to 3.69 Å [1 more Br at 4.46 Å]", "Cs2": "8 Br at 3.51 to 4.01 Å", "Cu": "4 Br (1 at 2.36, 1 at 2.48 and 2 at 2.55 Å) [CuBr₄, with angles of 97, 112, 117 and 120°]", "Hg": "6 Br at 2.64 to 3.03 Å [HgBr₆ octahedron, uneven bonds, angles 82 to 100°]", "Br1": "2 Cu at 2.55 Å, 1 Hg at 2.73 Å and 1 Cs at 4.01 Å", "Br2": "2 Hg at 2.88 Å (100° apart) and 3 Cs (2 at 3.54 and 1 at 3.56 Å)", "Br3": "1 Cu at 2.48 Å, 2 Hg at 3.03 Å and 3 Cs (2 at 3.69 and 1 at 3.76 Å)", "Br4": "1 Hg at 2.64 Å and 4 Cs (2 at 3.58 and 2 at 3.64 Å)", "Br5": "1 Cu at 2.36 Å and 4 Cs (2 at 3.51 and 2 at 3.53 Å)"}, "shortest_distances_of_other_pairs_Å": {"Cu–Hg": 3.79, "Cs–Cu": 3.91}, "lowest_mixture_of_other_formulas": [{"formula": "Cs2CuHgBr6", "space_group": "I4/mmm", "share_of_atoms": 0.556, "formation_energy_eV_per_atom": -1.156, "structure_is_from": "Alexandria"}, {"formula": "Cs7Hg3Br13", "space_group": "I4/mcm", "share_of_atoms": 0.319, "formation_energy_eV_per_atom": -1.494, "structure_is_by_analogy": true}, {"formula": "CsHgBr3", "space_group": "C2/c", "share_of_atoms": 0.069, "formation_energy_eV_per_atom": -1.186, "structure_is_from": "the Materials Project"}, {"formula": "Cu", "share_of_atoms": 0.056}], "energy_above_that_mixture_meV_per_atom": 41}, "structure": {"cell": {"a": 4.422, "b": 20.779, "c": 13.846}, "sites": [["Cs", "4a", 0, 0.1132, 0], ["Cs", "4a", 0, 0.129, 0.3982], ["Cu", "4a", 0, 0.4176, 0.2718], ["Hg", "4a", 0, 0.2172, 0.6801], ["Br", "4a", 0, 0.086, 0.6805], ["Br", "4a", 0, 0.2819, 0.0462], ["Br", "4a", 0, 0.3038, 0.3268], ["Br", "4a", 0, 0.3435, 0.6987], ["Br", "4a", 0, 0.498, 0.3925]], "relaxed_in": "r²SCAN+rVV10", "before_relaxation": {"source": "a calculated one from the Alexandria database", "space_group": "Cmc2_1", "cell": {"a": 4.596, "b": 20.805, "c": 14.876}, "sites": [["Cs", "4a", 0, 0.1248, 0], ["Cs", "4a", 0, 0.1288, 0.3868], ["Cu", "4a", 0, 0.4179, 0.2985], ["Hg", "4a", 0, 0.2091, 0.6792], ["Br", "4a", 0, 0.0818, 0.7117], ["Br", "4a", 0, 0.298, 0.0535], ["Br", "4a", 0, 0.3021, 0.3293], ["Br", "4a", 0, 0.3365, 0.6921], ["Br", "4a", 0, 0.4968, 0.4134]]}}, "notes_on_the_results": {"notes": ["DFT reaches this structure both by itself and after a learned potential has taken the relaxation's first steps. No distortion of lower symmetry was looked for, except any that an order of spins or orbitals brings, so the crystal may be unstable against one.", "The crystal's relaxation moved far from the starting structure.", "Through its 4 Br, Cu shares edges with 2 Hg, and corners with 2 Cu (Cu–Br–Cu 120°). Through its 6 Br, Hg shares edges with 2 Cu and 2 Hg. That count leaves out Cs.", "No lower state came from starting with parallel or opposed spins.", "The band gap is direct, at Γ."], "on_the_method": {"known_error": "On compounds with a large volume per atom in our tests, it missed measured formation enthalpies by 0.06 eV per atom and volumes by 1.7% on average. Its competing phases and elements may have used any of our builds. Put on one zero, their energies agreed within 0.13 meV per atom in nine of ten, but about one magnetic run in fifty ended in another state."}}, "run_times": {"relaxation_and_ground_state": ["The learned potential PET-MAD, first guess at the structure, which DFT may not use (18 atoms): 22 s on 4 vCPUs (Intel Xeon).", "r²SCAN+rVV10 single point, 4 runs (18 atoms): from 27 s (20 k-points) to 62 s (20 k-points, spin-polarised) on 4 vCPUs (Intel Xeon), summing to 2.6 min.", "r²SCAN+rVV10 single point, 4 runs: from 8 s (18 atoms, 20 k-points, spin-polarised) to 28 s (36 atoms, 12 k-points, spin-polarised, light settings) on 16 vCPUs, summing to 76 s.", "r²SCAN+rVV10 relaxation, 4 runs (18 atoms): from 6 s (20 k-points, 2 steps) to 37 s (20 k-points, 7 steps) on 16 vCPUs, summing to 86 s.", "r²SCAN+rVV10 single point with band energies, 2 runs (18 atoms, 40 k-points): 17 s (bands at 4 k-points) and 50 s (bands at 66 k-points) on 16 vCPUs (Intel Xeon).", "r²SCAN+rVV10+SOC single point with band energies (18 atoms, 20 k-points, bands at 10 k-points): 26 s on 16 vCPUs (AMD EPYC).", "Together these used 80 vCPU-minutes."]}}